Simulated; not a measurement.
{"material": "I4₁md NbAs(103) on P6₃/mmc NiSb(10-10)", "family": "joints between two conductors", "design": {"substrate": "NiSb", "film": "NbAs", "fit": 1}, "method": "One abrupt interface between two stoichiometric slabs in vacuum, at 0 K, with the film strained to the substrate. Indices are on the axes of each space group's standard setting. Each crystal was relaxed beforehand in r²SCAN+rVV10 in VASP. The learned potential PET-MAD ranked its faces and endings, and with D3 chose the arrangement, and but for magnetic metals and some other magnets set the film's thinning and inner displacements and each slab's far face, which DFT holds as they are. r²SCAN+rVV10 in our DFT code (PAW, 480 eV, dipole correction) relaxed up to 6 Å on each side of the interface, and the same atoms of each slab alone, for up to three pairs of endings. The values are those of the pair with the highest work of separation less the cost of its two cuts, which is the potential's less what the bare slabs gain in DFT.", "check_against_measurements": {"summary": "The works were compared with published values for 30 pairs. The 6 pairs of solid elements, whose values rest on estimated surface energies, were 0.27 J/m² off (root mean square), but the 24 of a metal on a carbide, nitride or boride, mostly measured as liquid drops and then raised by 28% (the median by which the solid metals' calculated surface energies exceed their liquids' measured surface tensions), were 1.3 J/m² too high on average, and their differences hardly beat predicting none (1.15 against 1.26 J/m²). The work functions of 41 faces, nearly all of elements, were 0.31 eV off, and 0.11 eV too low on average. Works between other compounds, and the distance, are unchecked. About a fifth of the library was added after this comparison: most of its magnets, ordered alloys and semimetals, every crystal of over 24 atoms, and those with Pr, Nd or a noble gas.", "properties": {"work of separation": {"bar": "missed, with an error in a change of 1.18 J/m², against a bar of 0.45 and 1.44 for predicting no change", "least_change_taken_as_resolved": "1.45 J/m²"}, "contact potential": {"bar": "missed, with an error in a change of 0.41 eV, against a bar of 0.30 and 0.82 for predicting no change", "least_change_taken_as_resolved": "0.45 eV"}}}, "warnings": ["Nothing tests how far the two crystals would react in time, or whether this interface could be grown. Other faces, endings or oxygen contents can give very different values."], "substrate": {"formula": "NiSb", "space_group": "P6_3/mmc", "lattice_lengths_A": [3.915, 3.915, 5.102], "face": "(10-10)", "cells_in_the_ending": 1, "outer_planes_before_relaxing": "Sb, Ni₂ at 1.1 Å, Sb at 2.3 Å", "on_the_relaxed_bare_face": "each element's outermost atom lies at a depth of 0.0 Å for Sb and 1.2 Å for Ni", "bare_work_function_eV": 4.72}, "film": {"formula": "NbAs", "space_group": "I4_1md", "lattice_lengths_A": [3.454, 3.454, 11.718], "face": "(103)", "cells_in_the_ending": 1, "outer_planes_before_relaxing": "As, NbAs at 0.7 Å, Nb at 1.3 Å, As at 2.6 Å", "on_the_relaxed_bare_face": "each element's outermost atom lies at a depth of 0.0 Å for As and 0.9 Å for Nb", "note": "The lattice lengths are the unstrained crystal's, and the bare levels the strained film's.", "bare_work_function_eV": 4.89}, "fit": "3 cells of NbAs(103) on 4 of NiSb(10-10), with [33-1] along [2-42-3], in 79.9 Å² and 124 atoms; the film is strained by +0.1% and −1.5% in the plane and +0.8% along its normal", "values": {"work_of_separation_J_per_m2": 1.12, "shortest_distance_across_A": 2.58, "contact_potential_eV": 0.17}, "standard_errors": {}, "definitions": {"work_of_separation_J_per_m2": "The energy to part the interface into two relaxed slabs, with the film still strained.", "shortest_distance_across_A": "The shortest distance between an atom of the substrate and one of the film.", "contact_potential_eV": "The film's work function less the substrate's, on the bare faces that join."}, "search": ["the learned potential PET-MAD, with D3's dispersion, relaxed 32 placings, and has a work of separation of 1.52 J/m² for this one", "NiSb ends, before relaxing and in one cell of its face, in Sb, Ni₂ at 1.1 Å, Sb at 2.3 Å", "NbAs ends, before relaxing and in one cell of its face, in As, NbAs at 0.7 Å, Nb at 1.3 Å, As at 2.6 Å"], "other_endings": [], "bonding": "shortest distance across 2.58 Å (As–Ni, the film's atom first); contacts within 1.17 times their covalent radii and 0.7 Å of both atoms' shortest: As–Ni 5.0 per nm² at 2.58–2.64 Å, Nb–Sb 7.5 per nm² at 2.73–3.38 Å, As–Sb 2.5 per nm² at 2.81 Å", "structure": {"cell_A": [[7.83, 5.102, 0.0], [-7.83, 5.102, 0.0], [0.0, 0.0, 38.4]], "symbols": "Sb Ni Ni Sb Sb Ni Ni Sb Sb Ni Ni Sb Sb Ni Ni Sb Sb Ni Ni Sb Sb Ni Ni Sb Sb Ni Ni Sb Sb Ni Ni Sb Sb Ni Ni Sb Sb Ni Ni Sb Sb Ni Ni Sb Sb Ni Ni Sb Sb Ni Ni Sb Sb Ni Ni Sb Sb Ni Ni Sb Sb Ni Ni Sb Nb Nb As As Nb Nb As As Nb Nb As As Nb Nb As As Nb Nb As As Nb Nb As As Nb Nb As As Nb Nb As As Nb Nb As As Nb Nb As As Nb Nb As As Nb Nb As As Nb Nb As As Nb Nb As As Nb Nb As As", "substrate_atoms": 64, "positions_from_the_learned_potential_A": [[-3.91, 6.38, 6.53], [-1.96, 5.13, 7.69], [-1.96, 7.62, 7.69], [-0.0, 8.93, 8.61], [-1.96, 6.38, 9.89], [-0.0, 5.09, 10.96], [0.0, 7.66, 10.96], [5.87, 3.83, 12.08], [-3.91, 6.38, 13.21], [-1.94, 5.11, 14.34], [-1.94, 7.65, 14.34], [-0.0, 8.93, 15.53], [-2.01, 6.38, 16.63], [-3.99, 5.05, 17.55], [3.84, 2.6, 17.55], [5.73, 3.88, 18.68], [0.0, 1.27, 6.53], [-5.87, 5.13, 7.69], [1.96, 2.52, 7.69], [3.91, 3.83, 8.61], [-5.87, 6.38, 9.89], [-3.92, 5.09, 10.96], [3.92, 2.56, 10.96], [1.96, 3.83, 12.08], [0.0, 1.28, 13.21], [-5.9, 5.12, 14.36], [1.93, 2.54, 14.36], [3.91, 3.82, 15.33], [1.9, 1.27, 16.68], [0.08, 10.15, 17.93], [0.08, 2.61, 17.92], [2.11, 4.09, 18.71], [0.0, 6.38, 6.53], [1.96, 5.13, 7.69], [1.96, 7.62, 7.69], [-3.92, 3.83, 8.61], [1.96, 6.38, 9.89], [3.91, 5.09, 10.96], [-3.91, 2.56, 10.96], [1.96, 8.93, 12.08], [0.0, 6.38, 13.21], [1.94, 5.1, 14.31], [1.94, 7.66, 14.31], [-3.92, 3.84, 15.33], [1.94, 6.37, 16.56], [-0.04, 5.15, 17.76], [-0.03, 7.61, 17.74], [2.11, 8.66, 18.71], [3.92, 6.38, 6.53], [5.87, 5.13, 7.69], [-1.96, 2.52, 7.69], [-0.0, 3.83, 8.61], [5.87, 6.38, 9.89], [-0.0, 10.2, 10.96], [0.0, 2.56, 10.96], [-1.96, 3.83, 12.08], [3.91, 6.38, 13.21], [5.9, 5.1, 14.34], [-1.93, 2.55, 14.34], [-0.0, 3.83, 15.53], [-1.79, 1.27, 16.61], [4.0, 5.14, 17.44], [-3.84, 2.51, 17.44], [-2.1, 3.77, 18.68], [0.54, 6.38, 31.57], [4.86, 4.68, 31.25], [2.45, 4.68, 31.87], [-1.17, 4.68, 30.8], [2.65, 6.38, 29.69], [-0.62, 6.38, 28.84], [4.54, 4.68, 28.79], [1.28, 4.68, 28.19], [5.02, 6.38, 26.89], [1.67, 6.38, 26.22], [-0.94, 6.38, 26.23], [3.55, 4.68, 25.57], [-0.49, 4.68, 24.3], [3.95, 6.38, 23.58], [1.35, 6.38, 23.57], [-1.99, 6.38, 23.06], [1.84, 4.67, 21.59], [-1.5, 4.69, 21.18], [3.67, 6.38, 20.95], [0.2, 6.38, 20.13], [0.54, 9.78, 31.57], [-2.97, 2.97, 31.25], [2.45, 8.08, 31.87], [-1.17, 8.08, 30.8], [-5.18, 4.68, 29.69], [-0.62, 9.78, 28.84], [-3.29, 2.98, 28.79], [1.28, 8.08, 28.19], [-2.81, 4.68, 26.89], [-6.16, 4.68, 26.22], [6.89, 4.68, 26.23], [-4.28, 2.98, 25.57], [-0.49, 8.09, 24.3], [-3.84, 4.66, 23.63], [-6.45, 4.65, 23.64], [5.86, 4.71, 23.01], [1.84, 8.1, 21.59], [-1.5, 8.07, 21.18], [-4.1, 4.77, 21.05], [0.29, 9.9, 20.44], [0.54, 2.97, 31.57], [-2.97, 6.38, 31.25], [-5.38, 6.38, 31.87], [-1.17, 1.27, 30.8], [2.65, 2.98, 29.69], [-0.62, 2.98, 28.84], [-3.29, 6.38, 28.79], [1.28, 1.27, 28.19], [-2.81, 8.08, 26.89], [1.67, 2.98, 26.22], [-0.94, 2.98, 26.23], [-4.28, 6.38, 25.57], [-0.48, 1.28, 24.3], [3.98, 2.99, 23.63], [1.38, 3.01, 23.63], [-1.97, 2.95, 23.01], [1.86, 1.28, 21.79], [-1.62, 1.28, 21.04], [3.72, 2.89, 21.05], [0.29, 2.86, 20.44]], "relaxed_positions_A": [[-3.91, 6.38, 6.53], [-1.96, 5.13, 7.69], [-1.96, 7.62, 7.69], [-0.0, 8.93, 8.61], [-1.96, 6.38, 9.89], [-0.0, 5.09, 10.96], [0.0, 7.66, 10.96], [5.87, 3.83, 12.08], [-3.91, 6.38, 13.21], [-1.94, 5.11, 14.34], [-1.94, 7.65, 14.34], [0.0, 8.92, 15.52], [-2.0, 6.38, 16.62], [-3.95, 5.05, 17.56], [3.88, 2.6, 17.56], [5.75, 4.01, 18.66], [0.0, 1.27, 6.53], [-5.87, 5.13, 7.69], [1.96, 2.52, 7.69], [3.91, 3.83, 8.61], [-5.87, 6.38, 9.89], [-3.92, 5.09, 10.96], [3.92, 2.56, 10.96], [1.96, 3.83, 12.08], [0.0, 1.28, 13.21], [-5.9, 5.11, 14.36], [1.93, 2.54, 14.36], [3.91, 3.81, 15.33], [1.94, 1.28, 16.67], [0.11, 10.15, 17.88], [0.11, 2.61, 17.88], [2.13, 4.08, 18.7], [0.0, 6.38, 6.53], [1.96, 5.13, 7.69], [1.96, 7.62, 7.69], [-3.92, 3.83, 8.61], [1.96, 6.38, 9.89], [3.91, 5.09, 10.96], [-3.91, 2.56, 10.96], [1.96, 8.93, 12.08], [0.0, 6.38, 13.21], [1.93, 5.1, 14.31], [1.93, 7.66, 14.31], [-3.92, 3.85, 15.33], [1.9, 6.38, 16.56], [-0.06, 5.14, 17.8], [-0.06, 7.61, 17.79], [2.12, 8.67, 18.7], [3.92, 6.38, 6.53], [5.87, 5.13, 7.69], [-1.96, 2.52, 7.69], [-0.0, 3.83, 8.61], [5.87, 6.38, 9.89], [-0.0, 10.2, 10.96], [0.0, 2.56, 10.96], [-1.96, 3.83, 12.08], [3.91, 6.38, 13.21], [5.91, 5.09, 14.32], [-1.92, 2.56, 14.32], [0.0, 3.83, 15.52], [-1.79, 1.28, 16.58], [3.96, 5.16, 17.41], [-3.87, 2.49, 17.41], [-2.08, 3.65, 18.66], [0.56, 6.38, 31.56], [4.88, 4.67, 31.24], [2.47, 4.68, 31.86], [-1.15, 4.68, 30.78], [2.67, 6.38, 29.67], [-0.61, 6.38, 28.83], [4.56, 4.68, 28.78], [1.3, 4.68, 28.18], [5.03, 6.38, 26.88], [1.69, 6.38, 26.21], [-0.93, 6.38, 26.22], [3.57, 4.68, 25.56], [-0.5, 4.68, 24.29], [3.96, 6.38, 23.58], [1.35, 6.38, 23.54], [-2.01, 6.38, 23.03], [1.83, 4.67, 21.57], [-1.54, 4.7, 21.12], [3.66, 6.38, 20.94], [0.17, 6.38, 20.11], [0.56, 9.78, 31.56], [-2.95, 2.97, 31.24], [2.47, 8.08, 31.86], [-1.15, 8.08, 30.78], [-5.16, 4.68, 29.67], [-0.61, 9.78, 28.83], [-3.27, 2.98, 28.78], [1.3, 8.08, 28.18], [-2.8, 4.68, 26.88], [-6.14, 4.68, 26.21], [6.9, 4.68, 26.22], [-4.26, 2.98, 25.56], [-0.5, 8.08, 24.29], [-3.85, 4.67, 23.6], [-6.45, 4.63, 23.62], [5.86, 4.7, 22.97], [1.83, 8.09, 21.57], [-1.54, 8.06, 21.12], [-4.14, 4.81, 20.99], [0.27, 9.87, 20.44], [0.56, 2.97, 31.56], [-2.95, 6.38, 31.24], [-5.36, 6.38, 31.86], [-1.15, 1.27, 30.78], [2.67, 2.98, 29.67], [-0.61, 2.98, 28.83], [-3.27, 6.38, 28.78], [1.3, 1.27, 28.18], [-2.8, 8.08, 26.88], [1.69, 2.98, 26.21], [-0.93, 2.98, 26.22], [-4.26, 6.38, 25.56], [-0.49, 1.28, 24.27], [3.98, 2.99, 23.6], [1.38, 3.02, 23.62], [-1.97, 2.96, 22.97], [1.83, 1.28, 21.79], [-1.61, 1.28, 21.02], [3.69, 2.85, 20.99], [0.27, 2.88, 20.44]], "largest_force_eV_per_A": 0.034}, "run_times": ["structure search with the learned potential PET-MAD and D3 (124 atoms): 219 s on 16 vCPUs (AMD EPYC).", "r²SCAN+rVV10 relaxation of a slab in our DFT code, 3 runs (60 to 124 atoms): 34 to 292 s each on 16 vCPUs (AMD EPYC, Intel Xeon).", "r²SCAN+rVV10 single point of a slab in our DFT code, 3 runs (60 to 124 atoms): 42 to 289 s each on 16 vCPUs (AMD EPYC)."]}